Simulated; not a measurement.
{"formula": "Nb3Cr3N", "space_group": "Fd-3m", "property": "Bader charges", "method": {"name": "r²SCAN, with Bader's analysis of the density", "program": "our DFT code", "known_error": "In our tests on over 100 crystals, our DFT code's and VASP's mean charges of an element differed by 0.01 e in the median, and by about 0.3 e at most, in perchlorates, where our DFT code's match a calculation with all the electrons."}, "notes": ["Sites are numbered by element in the order of the structure's list, and are given only where an element's atoms differ by 0.05 e or more.", "A Bader charge is not an oxidation state: in a salt it's usually smaller, and in an alloy it also counts how the atoms share the space.", "Our own script averages the atoms' charges, and gives any maximum of the density on a bond between two like atoms of a non-metal or metalloid to those atoms.", "Electrons between the atoms, as in an electride, count as an atom's unless the density has a maximum there.", "The remaining notes are on the crystal's structure and ground state.", "r²SCAN can give a metal moments that are too large, or that the real one lacks, and can choose the wrong order.", "r²SCAN puts the magnetic metals Cr, Fe and Co too low in energy beside many of their compounds, so this crystal's energy above the hull may be too high."], "values": {"mean_charges_e": {"Nb": 0.92, "Cr": -0.33, "N": -1.78}, "charges_of_unlike_sites_e": {"Cr1": -0.29, "Cr2": -0.35}, "mean_basin_volumes_Å3": {"Nb": 14.6, "Cr": 13.4, "N": 10.0}}, "structure": {"origin_choice": 2, "cell": {"a": 11.461}, "sites": [["Nb", "48f", 0.4326, 0.125, 0.125], ["Cr", "16c", 0, 0, 0], ["Cr", "32e", 0.2039, 0.2039, 0.2039], ["N", "16d", 0.5, 0.5, 0.5]], "relaxed_in": "r²SCAN", "starting_structure": "a calculated one from the Materials Project"}, "ground_state": {"method": "r²SCAN", "program": "our DFT code", "energy_above_hull_meV_per_atom": 107, "magnetic_order": "ferrimagnetic"}, "run_times": {"this_property": ["Our DFT code, r²SCAN single point with Bader charges (28 atoms, 6×6×6 k-mesh, spin-polarised): 83 s on 16 vCPUs (AMD EPYC)."]}}